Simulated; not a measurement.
{"formula": "SrO2", "space_group": "I4/mmm", "property": "relaxed structure and ground state", "method": {"name": "vdW-DF-cx", "program": "VASP 6.6.1", "in_general": "The crystal is relaxed with density functional theory in VASP, a plane-wave PAW code, using vdW-DF-cx, a nonlocal van der Waals functional, with spin. DFT starts from a learned potential's guess (PET-MAD or PET-OMat) where that lies near the starting structure, and from the starting structure too where the guess goes far. A few collinear magnetic orders are tried wherever a moment survives, and the relaxation keeps the starting symmetry unless such an order lowers it. All this is at 0 K, for perfectly ordered crystals, without zero-point energy, spin–orbit coupling or a Hubbard U. VASP gives the energies, forces and stresses, and our own optimiser moves the atoms and the cell, with the stress corrected for the finite cutoff."}, "values": {"volume_Å3_per_atom": 13.77, "density_g_per_cm3": 4.81, "formation_energy_eV_per_atom": -2.06, "band_gap_eV": 3.01, "least_direct_gap_eV": 3.01, "magnetic_order": "none"}, "structure": {"cell": {"a": 3.521, "c": 6.667}, "sites": [["Sr", "2a", 0, 0, 0], ["O", "4e", 0, 0, 0.3876]], "relaxed_in": "vdW-DF-cx", "starting_structure": "a measured one from the Crystallography Open Database", "before_relaxation": {"space_group": "I4/mmm", "cell": {"a": 3.55, "c": 6.55}, "sites": [["Sr", "2a", 0, 0, 0], ["O", "4e", 0, 0, 0.397]]}}, "measured": ["Measured at an unlisted temperature: a = 3.550 Å and c = 6.550 Å (Zeitschrift für Kristallographie 92, 344, 1935; COD 1010114). Cells that old were often given in kX units, and so may be 0.2% too short. The relaxed volume is 0.1% larger. In the measured cell, the relaxed fractional coordinates put every atom within 0.07 Å of its measured place."], "notes_on_the_results": {"notes": ["Relaxed SrO₂: space group I4/mmm, 3 atoms in the primitive cell, 13.77 Å³ per atom, 4.81 g/cm³", "Neighbours: Sr has 10 O (2 at 2.58 and 8 at 2.60 Å). O has 1 O at 1.50 Å and 5 Sr (1 at 2.58 and 4 at 2.60 Å). The shortest Sr–Sr distance is 3.52 Å.", "Formation energy: −2.060 eV per atom, from fcc Sr (space group Fm-3m) and O₂ molecules.", "Magnetism: no moments survive from a start with parallel spins.", "Band gap (vdW-DF-cx): 3.01 eV, direct, at the zone-boundary point k = (0, 0, 1). Here k is in the reciprocal axes of the conventional cell."]}, "run_times": {"this_calculation": ["VASP, vdW-DF-cx single point, 2 runs (3 atoms): 15 s (5×5×5 k-mesh, spin-polarised, light settings) and 22 s (432 k-points) on 16 vCPUs (Intel Xeon).", "The learned potential PET-OMat, finite-difference Hessian to precondition DFT's relaxation (3 atoms): 12 s on 4 vCPUs (AMD EPYC).", "VASP, vdW-DF-cx relaxation (3 atoms, 5×5×5 k-mesh, 3 steps): 25 s on 16 vCPUs (AMD EPYC).", "VASP, vdW-DF-cx single point with band energies (3 atoms, 200 k-points, bands at 146 k-points): 23 s on 16 vCPUs (AMD EPYC).", "Together these used 23 vCPU-minutes."]}}